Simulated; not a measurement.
{"formula": "La6Mg5Ga", "space_group": "Cmmm", "property": "surface energy and work function", "of": {"face": "(0 0 1)", "terminations": ["3 Mg, with 3 La at 2.08 Å beneath it as cut", "3 La, with Mg2Ga at 1.89 Å beneath it as cut"]}, "method": {"name": "r²SCAN on a slab", "program": "dft", "known_error": "In our r²SCAN tests, work functions were 0.2 eV too low on average and up to 0.7 (37 faces of 16 crystals), and five elements' mean surface energies within 21% of measurement; compounds' are untested."}, "notes": ["The surface stress is rough: in our test on one face of a metal, it went from 0.8 to 1.9 N/m with the mesh and the thickness.", "The cut breaks 26.0 La–Mg (3.37 to 3.52 Å) bonds per nm², for the two new faces together.", "The slab's two sides differ, so its energy and stress are their means, and any pair of numbers is in the order of the terminations.", "The slab is bare and stoichiometric. A learned potential (PET-OMat) chose its cut and starting positions, from which r²SCAN relaxed it, with its middle held. A reconstruction may have been missed, and no other thickness was tried."], "structure": {"cell": {"a": 5.546, "b": 16.669, "c": 7.933}, "sites": [["La", "4k", 0, 0, 0.2667], ["La", "8n", 0, 0.3397, 0.259], ["Mg", "2b", 0.5, 0, 0], ["Mg", "4i", 0, 0.1687, 0], ["Mg", "4j", 0, 0.1742, 0.5], ["Ga", "2c", 0.5, 0, 0.5]], "relaxed_in": "r²SCAN", "starting_structure": "a calculated one from the Alexandria database", "slab": {"atoms": 24, "thickness_A": 15.9, "surface_cell": {"a": 5.55, "b": 8.78, "gamma": 108.4}}}, "values": {"mean_surface_energy_J_per_m2": 0.86, "work_function_eV": [3.42, 2.79], "mean_tensile_surface_stress_averaged_over_directions_N_per_m": 1.1, "outer_atoms_move_out_from_slab_middle_A": [{"Mg": {"least": 0.05, "greatest": 0.19}}, {"La": {"least": -0.19, "greatest": -0.04}}]}, "ground_state": {"method": "r²SCAN", "program": "dft", "energy_above_hull_meV_per_atom": 19, "magnetic_order": "none"}, "notes_on_the_results": {"notes": ["Another cut of this face gives 0.88 J/m²."]}, "run_times": {"this_property": ["The learned potential PET-OMat, first guess at the structure, which DFT may not use (12 atoms): 7 s on 4 vCPUs (Intel Xeon).", "The learned potential PET-OMat, screening and relaxations of candidate slabs, 4 runs (at most 112 atoms): from 24 s (1 face) to 2.1 min (14 faces) on 16 vCPUs, summing to 4.6 min.", "r²SCAN relaxation in a fixed cell, 4 runs (cell with vacuum): from 69 s (48 atoms, 15 k-points, 4 steps) to 3.1 min (48 atoms, 21 k-points, 6 steps) on 16 vCPUs (Intel Xeon), summing to 7.3 min.", "r²SCAN single point, 8 runs: from 17 s (12 atoms, 900 k-points) to 4.5 min (48 atoms, 40 k-points, cell with vacuum) on 16 vCPUs, summing to 12 min.", "Together these used 6.4 vCPU-hours.", "These runs were for 4 cuts of its faces together."]}}